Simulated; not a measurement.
{"formula": "LiCe2MnS5", "space_group": "Cmc2_1", "property": "band gap", "method": {"name": "HSE06, without phonons or spin–orbit coupling", "program": "dft", "known_error": "In our tests on 44 magnetic insulators of 3d metals, HSE06 missed the measured gap, mostly an edge of absorption, by 0.7 eV on average, and was usually too wide."}, "notes": ["Whether the gap is direct is judged in the zone of the magnetic cell, which is twice as large as the crystal's primitive cell and folds its bands.", "HSE06 can hold up moments and open a false gap in a compound that is really a metal, as many with one d electron or a mixed valence are.", "The remaining notes are on the crystal's structure and ground state.", "r²SCAN leaves the 4f electron of trivalent Ce at the Fermi level, which can make an insulator a metal. A partly filled 4f shell has several states in r²SCAN, and a calculation can end in one that is up to 0.1 eV per atom above the lowest.", "Without a U, r²SCAN can turn an insulating sulfide or selenide with moments into a metal, as r²SCAN did GaV₄S₈ in our tests, though most such metals had no gap in HSE06 either.", "r²SCAN can give a metal moments that are too large, or that the real one lacks, and can choose the wrong order."], "caution": "The crystal's structure or ground state is in some doubt; see the notes after the results.", "values": {"band_gap_eV": 0.83, "gap_type": "direct", "least_direct_gap_eV": 0.83}, "structure": {"cell": {"a": 3.99, "b": 16.915, "c": 10.8}, "sites": [["Li", "4a", 0, 0.221, 0], ["Ce", "4a", 0, 0.1128, 0.305], ["Ce", "4a", 0, 0.1253, 0.688], ["Mn", "4a", 0, 0.4096, 0.4859], ["S", "4a", 0, 0.032, 0.0583], ["S", "4a", 0, 0.2986, 0.3445], ["S", "4a", 0, 0.3133, 0.6498], ["S", "4a", 0, 0.3582, 1.0003], ["S", "4a", 0, 0.4825, 0.2984]], "relaxed_in": "r²SCAN", "starting_structure": "a calculated one from the Alexandria database"}, "ground_state": {"method": "r²SCAN", "program": "dft", "energy_above_hull_meV_per_atom": 2, "band_gap_eV": 0.0, "magnetic_order": "antiferromagnetic"}, "notes_on_the_results": {"notes": ["The structure was relaxed as a metal's, since r²SCAN leaves it no gap.", "The remaining notes are on the crystal's structure and ground state.", "In its magnetic order, a distortion shifts atoms by up to 0.02 Å, which is averaged out in the structure that is given."]}, "run_times": {"this_property": ["HSE06 single point with band energies, with its SCF unconverged, 2 runs (36 atoms, 20 k-points, bands at 8 k-points, spin-polarised): 4.4 to 7.2 min each on 32 vCPUs (Intel Xeon).", "PBEsol+U single point, with its SCF unconverged (36 atoms, 4 k-points, spin-polarised): 18 min on 4 vCPUs (Intel Xeon).", "PBEsol+U single point (36 atoms, 4 k-points, spin-polarised): 9.2 min on 16 vCPUs (Intel Xeon).", "PBEsol+U single point (36 atoms, 4 k-points, spin-polarised): 70 s on 4 vCPUs (Intel Xeon).", "PBEsol+U search for the lowest filling of the orbitals (36 atoms, 4 k-points, spin-polarised, light settings): 17 min on 4 vCPUs (Intel Xeon).", "HSE06 single point with band energies, 2 runs (36 atoms, 20 k-points, bands at 8 k-points, spin-polarised): 67 to 76 min each on 32 vCPUs (Intel Xeon).", "Together these used 88 vCPU-hours."]}}